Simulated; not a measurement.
{"formula": "HfZr2NiPd3As4", "space_group": "Pm", "property": "relaxed structure and formation energy", "method": {"name": "r²SCAN", "program": "dft", "known_error": "On compounds other than oxides and halides in our tests, it missed measured formation enthalpies by 0.06 eV per atom and volumes by 1.6% on average. Its competing phases and elements may have used any of our builds. Put on one zero, their energies agreed within 0.13 meV per atom in nine of ten, but about one magnetic run in fifty ended in another state."}, "notes": ["A learned potential took the relaxation's first steps, and DFT finished it. No distortion of lower symmetry was looked for, except any that an order of spins or orbitals brings, so the crystal may be unstable against one.", "The values with spin–orbit coupling rest on a further run, with no atom moved. All the others leave it out.", "The hull is built from a list of measured and predicted phases of these elements, in the same method. Most of those were relaxed by a learned potential and then loosely by DFT, which in a few left the potential's cell as it was.", "In our tests the cohesive energies of 22 transition metals missed by 0.4 eV per atom on average, and a compound carries its elements' errors in proportion.", "The states at the Fermi level are averaged over about 0.1 eV.", "A label such as Zr1 counts that element's sites, in the structure's order.", "The formation energy is relative to hcp Hf, ω-Zr (lower in r²SCAN than its usual form), ferromagnetic fcc Ni, fcc Pd (ferromagnetic in r²SCAN, unlike the real metal; the moments lower that metal by about 10 meV per Pd atom) and black As (not its usual form).", "Our list of phases has no other structure of this formula, so none was compared."], "structure": {"cell": {"a": 6.599, "b": 3.886, "c": 7.593, "beta": 90.32}, "sites": [["Hf", "1a", 0, 0, 0], ["Zr", "1b", 0.0739, 0.5, 0.6212], ["Zr", "1b", 0.5694, 0.5, 0.4896], ["Ni", "1a", 0.9058, 0, 0.3648], ["Pd", "1a", 0.3897, 0, 0.7536], ["Pd", "1b", 0.1625, 0.5, 0.2478], ["Pd", "1b", 0.6904, 0.5, 0.8779], ["As", "1a", 0.2878, 0, 0.4278], ["As", "1a", 0.7893, 0, 0.6702], ["As", "1b", 0.287, 0.5, 0.9389], ["As", "1b", 0.7748, 0.5, 0.1971]], "relaxed_in": "r²SCAN", "before_relaxation": {"source": "a calculated one from the Open Quantum Materials Database", "space_group": "Pm", "cell": {"a": 6.621, "b": 3.916, "c": 7.662, "beta": 90.23}, "sites": [["Hf", "1a", 0, 0, 0], ["Zr", "1b", 0.0756, 0.5, 0.6208], ["Zr", "1b", 0.5715, 0.5, 0.4901], ["Ni", "1a", 0.9032, 0, 0.3652], ["Pd", "1a", 0.3889, 0, 0.7523], ["Pd", "1b", 0.1618, 0.5, 0.2474], ["Pd", "1b", 0.6887, 0.5, 0.8768], ["As", "1a", 0.2899, 0, 0.4258], ["As", "1a", 0.7907, 0, 0.6715], ["As", "1b", 0.2872, 0.5, 0.9387], ["As", "1b", 0.7733, 0.5, 0.1951]]}}, "values": {"formation_energy_eV_per_atom": -0.88, "energy_above_hull_meV_per_atom": 18, "cohesive_energy_eV_per_atom": 5.08, "band_gap_eV": 0.0, "states_at_fermi_level_per_eV_per_atom": 0.1, "unenhanced_sommerfeld_coefficient_mJ_per_K2_per_mol_of_atoms": 0.24, "density_g_per_cm3": 8.86, "volume_Å3_per_atom": 17.7, "magnetic_order": "none", "formation_energy_with_spin_orbit_eV_per_atom": -0.878, "band_gap_with_spin_orbit_eV": 0.0, "states_at_fermi_level_with_spin_orbit_per_eV_per_atom": 0.1, "dimensions_of_bonding": 3, "is_polar": true, "nearest_neighbours_Å": {"Ni–As": 2.45, "Pd–As": 2.48, "Zr–As": 2.61, "Hf–As": 2.75}, "neighbours": {"Hf": "5 As (2 at 2.75, 1 at 2.86 and 2 at 2.87 Å), 1 Ni at 2.84 Å, 5 Pd (2 at 2.91, 2 at 2.96 and 1 at 3.19 Å) and 2 Zr at 3.51 Å [1 more As at 3.75 Å]", "Zr1": "5 As (2 at 2.73, 1 at 2.79 and 2 at 2.82 Å), 4 Pd (1 at 2.90, 2 at 3.02 and 1 at 3.20 Å), 2 Ni at 2.96 Å, 2 Zr at 3.42 and 3.47 Å and 2 Hf at 3.51 Å [1 more As at 3.77 Å]", "Zr2": "5 As (1 at 2.61, 2 at 2.73 and 2 at 2.78 Å), 4 Pd (2 at 3.04, 1 at 3.05 and 1 at 3.24 Å), 2 Ni at 3.10 Å and 2 Zr at 3.42 and 3.47 Å", "Ni": "4 As (1 at 2.45, 2 at 2.48 and 1 at 2.56 Å), 2 Pd at 2.73 Å, 1 Hf at 2.84 Å and 4 Zr (2 at 2.96 and 2 at 3.10 Å) [NiAs₄ tetrahedron, angles 98 to 116°]", "Pd1": "4 As (2 at 2.49, 1 at 2.56 and 1 at 2.72 Å), 2 Pd at 2.93 Å, 4 Zr (2 at 3.02 and 2 at 3.04 Å) and 1 Hf at 3.19 Å [PdAs₄ tetrahedron, angles 91 to 118°]", "Pd2": "4 As (1 at 2.49, 2 at 2.51 and 1 at 2.59 Å), 2 Ni at 2.73 Å, 2 Zr at 2.90 and 3.24 Å and 2 Hf at 2.91 Å [PdAs₄ tetrahedron, angles 101 to 114°]", "Pd3": "4 As (1 at 2.48, 2 at 2.59 and 1 at 2.71 Å), 2 Pd at 2.93 Å, 2 Hf at 2.96 Å and 2 Zr at 3.05 and 3.20 Å [PdAs₄ tetrahedron, angles 93 to 123°]", "As1": "3 Pd (2 at 2.51 and 1 at 2.56 Å), 1 Ni at 2.56 Å and 4 Zr (2 at 2.73 and 2 at 2.82 Å)", "As2": "1 Ni at 2.45 Å, 3 Pd (2 at 2.59 and 1 at 2.72 Å), 4 Zr (2 at 2.73 and 2 at 2.78 Å) and 1 Hf at 2.86 Å", "As3": "4 Pd (3 at 2.49 and 1 at 2.71 Å), 2 Hf at 2.75 Å and 1 Zr at 2.79 Å", "As4": "2 Ni at 2.48 Å, 2 Pd at 2.48 and 2.59 Å, 1 Zr at 2.61 Å and 2 Hf at 2.87 Å"}, "shortest_distances_of_other_pairs_Å": {"Hf–Hf": 3.89, "Ni–Ni": 3.89}, "lowest_mixture_of_other_formulas": [{"formula": "Zr3Pd4As4", "space_group": "Pm", "share_of_atoms": 0.397, "formation_energy_eV_per_atom": -0.934, "structure_is_from": "OQMD"}, {"formula": "Hf3Pd4As4", "space_group": "Pm", "share_of_atoms": 0.318, "formation_energy_eV_per_atom": -0.847, "structure_is_from": "OQMD"}, {"formula": "Zr2Ni3As3", "space_group": "Pnma", "share_of_atoms": 0.242, "formation_energy_eV_per_atom": -0.861, "structure_is_from": "OQMD"}, {"formula": "ZrAs", "space_group": "P6_3/mmc", "share_of_atoms": 0.026, "formation_energy_eV_per_atom": -1.332, "structure_is_from": "the Materials Project"}, {"formula": "HfPd3", "space_group": "P6_3/mmc", "share_of_atoms": 0.017, "formation_energy_eV_per_atom": -0.881, "structure_is_from": "the Materials Project"}], "energy_above_that_mixture_meV_per_atom": 18}, "notes_on_the_results": {"notes": ["Through its 5 As, Hf shares edges with 2 Hf, 2 Zr, 1 Ni and 5 Pd, and corners with 4 Zr, 3 Ni and 5 Pd. Through its 5 As, Zr1 shares edges with 2 Hf, 4 Zr, 2 Ni and 4 Pd, and corners with 4 Zr (Zr–As–Zr 138 to 142°) and 8 Pd. Through its 5 As, Zr2 shares edges with 4 Zr, 2 Ni and 4 Pd, and corners with 4 Hf, 4 Zr (Zr–As–Zr 138 to 142°), 2 Ni and 6 Pd. Through its 4 As, Ni shares edges with 1 Hf, 4 Zr and 2 Pd, and corners with 3 Hf, 2 Zr, 2 Ni (Ni–As–Ni 103°) and 6 Pd. Through its 4 As, Pd1 shares edges with 1 Hf, 4 Zr and 2 Pd, and corners with 3 Hf, 2 Zr, 2 Ni and 6 Pd (Pd–As–Pd 102 to 129°). Through its 4 As, Pd2 shares edges with 2 Hf, 2 Zr and 2 Ni, and corners with 6 Zr and 8 Pd (Pd–As–Pd 101 to 129°). Through its 4 As, Pd3 shares edges with 2 Hf, 2 Zr and 2 Pd, and corners with 2 Hf, 6 Zr, 4 Ni and 4 Pd (Pd–As–Pd 97 to 119°).", "No lower state came from starting with parallel or opposed spins.", "It has no gap, as the valence and conduction bands overlap, by at least 0.41 eV.", "With spin–orbit coupling it has no gap, as the valence and conduction bands overlap by at least 0.39 eV. Without it there is none, as they overlap by at least 0.41 eV. The two overlaps come from different k-points, so a change in them needn't all be the coupling's."]}, "run_times": {"relaxation_and_ground_state": ["The learned potential PET-OMat, first guess at the structure, which DFT may not use (11 atoms): 10 s on 4 vCPUs (AMD EPYC).", "r²SCAN single point, 5 runs (11 atoms): from 21 s (168 k-points, light settings) to 29 s (54 k-points, spin-polarised) on 4 vCPUs (AMD EPYC), summing to 2.1 min.", "r²SCAN single point, 8 runs: from 15 s (11 atoms, 168 k-points, spin-polarised, light settings) to 46 s (22 atoms, 96 k-points, spin-polarised, light settings) on 16 vCPUs (AMD EPYC), summing to 3.9 min.", "r²SCAN relaxation (11 atoms, 192 k-points, 5 steps): 23 s on 16 vCPUs (AMD EPYC).", "r²SCAN single point with band energies, 2 runs (11 atoms, 216 k-points): 38 s (bands at 304 k-points) and 78 s (bands at 1,079 k-points) on 16 vCPUs (AMD EPYC).", "r²SCAN single point with band energies (11 atoms, 216 k-points, bands at 20 k-points): 36 s on 4 vCPUs (AMD EPYC).", "r²SCAN single point with density of states (11 atoms, 96 k-points, 768-point k-mesh for the density of states): 21 s on 16 vCPUs (AMD EPYC).", "r²SCAN+SOC single point with density of states (11 atoms, 96 k-points, 768-point k-mesh for the density of states): 87 s on 16 vCPUs (AMD EPYC).", "r²SCAN+SOC single point with band energies (11 atoms, 96 k-points, bands at 15 k-points): 32 s on 16 vCPUs (AMD EPYC).", "Together these used 2.5 vCPU-hours."]}}